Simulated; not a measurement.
{"formula": "Li2PbTa2O7", "space_group": "I4/mmm", "property": "spin–orbit splittings at the band edges", "method": {"name": "r²SCAN with spin–orbit coupling", "program": "dft", "known_error": "In our tests on 11 semiconductors with no atom heavier than tellurium, r²SCAN's split-off energies were typically 5% under the measured ones (in Carrier and Wei, arXiv:cond-mat/0403409), while its gaps are usually too narrow, and its spin splittings have had only one test against measurement (Sakano et al., arXiv:1205.3005)."}, "notes": ["The bands, and so the gap, were made self-consistent with spin–orbit coupling, with no atom moved.", "The crystal has an inversion, which with time reversal keeps every level twofold, so no band's spins are split.", "Coordinates of k are in the reciprocal axes of the conventional cell.", "The remaining notes are on the crystal's structure and ground state.", "The gap in r²SCAN is typically 20 to 30% too narrow, by our tests."], "values": {"r²SCAN_gap_without_the_coupling_eV": 2.68, "r²SCAN_gap_with_the_coupling_eV": 2.65, "valence_top_at": "near k = (0.5, 0, 0.46)", "conduction_bottom_at": "Γ", "valence_spin_splitting_meV": 0, "valence_spin_splitting_coefficient_α_eV_Å": 0, "conduction_spin_splitting_meV": 0, "conduction_spin_splitting_coefficient_α_eV_Å": 0}, "structure": {"cell": {"a": 3.962, "c": 18.166}, "sites": [["Li", "4d", 0, 0.5, 0.25], ["Pb", "2a", 0, 0, 0], ["Ta", "4e", 0, 0, 0.3831], ["O", "2b", 0, 0, 0.5], ["O", "4e", 0, 0, 0.2804], ["O", "8g", 0, 0.5, 0.1079]], "relaxed_in": "r²SCAN", "starting_structure": "a calculated one, made by putting other elements into a structure from the Materials Project or the Crystallography Open Database and relaxing it with the learned potential PET-OMat"}, "ground_state": {"method": "r²SCAN", "program": "dft", "energy_above_hull_meV_per_atom": 25, "magnetic_order": "none"}, "notes_on_the_results": {"notes": ["Without the coupling, neither edge is a threefold level that lies clear of the other bands, so no split-off energy is given."]}, "run_times": {"this_property": ["r²SCAN+SOC single point with band energies (12 atoms, 64 k-points, with a search for the band edges over many further k-points): 11 s on 16 vCPUs (Intel Xeon)."]}}